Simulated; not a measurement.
{"formula": "Cs2Rb2PuO6", "space_group": "C2/m", "property": "band gap", "method": {"name": "HSE06, without phonons or spin–orbit coupling, but for the values that name the coupling", "program": "dft", "known_error": "In our three tests on gaps that end in an empty f level, HSE06 without spin–orbit coupling lay 0 to 1.1 eV above the measured optical gap."}, "notes": ["The change that spin–orbit coupling makes to the gap is from HSE06 made self-consistent with it.", "Coordinates of k are in the reciprocal axes of the conventional cell.", "The remaining notes are on the crystal's structure and ground state.", "The ground state's two gaps alone don't show whether spin–orbit coupling has inverted the bands."], "values": {"band_gap_eV": 2.59, "gap_type": "direct", "valence_top_at": "zone-boundary point k = (0.5, 0.5, −0.5)", "conduction_bottom_at": "zone-boundary point k = (0.5, 0.5, −0.5)", "least_direct_gap_eV": 2.59, "band_gap_with_spin_orbit_eV": 2.17, "gap_type_with_spin_orbit": "indirect, but nearly direct", "least_direct_gap_with_spin_orbit_eV": 2.18}, "structure": {"cell": {"a": 7.037, "b": 11.195, "c": 6.938, "beta": 110.07}, "sites": [["Cs", "4g", 0, 0.1824, 0], ["Rb", "4h", 0, 0.3449, 0.5], ["Pu", "2c", 0, 0, 0.5], ["O", "4i", 0.1648, 0, 0.318], ["O", "8j", 0.1728, 0.1256, 0.6697]], "relaxed_in": "r²SCAN", "starting_structure": "a calculated one from the Alexandria database"}, "ground_state": {"method": "r²SCAN", "program": "dft", "energy_above_hull_meV_per_atom": 106, "band_gap_eV": 0.76, "band_gap_with_spin_orbit_eV": 0.47, "magnetic_order": "none"}, "notes_on_the_results": {"notes": ["The conduction bands are as low at the zone-boundary point k = (0, 1, 0.5), to within 0.01 eV."]}, "run_times": {"this_property": ["HSE06 single point with band energies, 3 runs (11 atoms): from 71 s (3×3×3 k-mesh, bands at 5 k-points) to 3.2 min (63 k-points, bands at 5 k-points) on 16 vCPUs (Intel Xeon), summing to 5.7 min.", "HSE06+SOC single point with band energies (11 atoms, 36 k-points, bands at 2 k-points): 9.3 min on 16 vCPUs (Intel Xeon).", "Together these used 4.0 vCPU-hours."]}}